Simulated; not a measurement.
{"formula": "NaCuZrS3", "space_group": "Cmcm", "property": "self-trapping of a carrier as a small polaron", "of": {"carrier": "electron"}, "method": {"name": "r²SCAN supercell at one k-point, searched from several distortions in PBEsol, with the carrier's self-interaction avoided by taking its energy from an orbital of the distorted, neutral cell and its forces from a run with a twentieth of it, and corrected for the cell's size", "program": "VASP 6.6.1, with our DFT code for the permittivities, and pydefect 0.10.1 for the correction", "known_error": "In 34 cases in oxides and halides, of which only three were free holes, it agreed with measurement on whether a carrier traps itself."}, "notes": ["The supercell has 60 atoms, and its images lie 9.8 Å apart. In that cell, at one mean-value k-point, away from Γ, VASP relaxed two starting distortions with PBEsol, and then with r²SCAN the two lowest that stayed localised. In r²SCAN, at that k-point, the undistorted cell's lowest empty orbital is 74% on Zr, 18% on S and 8% on Cu, counting only what lies within spheres about the atoms, which would miss much of it if it is s-like. The electron's level is the energy of the lowest empty orbital of the distorted, neutral cell.", "A starting distortion around a single atom was calculated for Zr, and for no other element.", "The remaining notes are on the crystal's structure and ground state.", "r²SCAN puts Cu's and Ag's filled d levels too high, so such a compound's gap is typically 0.6 to 1.1 eV too narrow, and can close."], "values": {"trapping_energy_eV": 0.0}, "structure": {"cell": {"a": 3.704, "b": 12.969, "c": 9.782}, "sites": [["Na", "4c", 0, 0.2501, 0.25], ["Cu", "4c", 0, 0.5302, 0.25], ["Zr", "4a", 0, 0, 0], ["S", "4c", 0, 0.9229, 0.25], ["S", "8f", 0, 0.3693, 0.5604]], "relaxed_in": "r²SCAN", "starting_structure": "a calculated one from the Materials Project"}, "ground_state": {"method": "r²SCAN", "program": "our DFT code", "energy_above_hull_meV_per_atom": 0, "magnetic_order": "none"}, "notes_on_the_results": {"notes": ["A localised electron is only metastable, and costs 0.02 eV more than a free one at the conduction-band bottom. So the trapping energy is given as 0, though that cost is within this method's error. Its level lies 0.34 eV below that edge, and the distortion costs 0.36 eV.", "The carrier is shared by two Zr, which close from 3.70 to 3.54 Å and hold 33% of its orbital each.", "These energies already include pydefect's correction for the cell's small size, mostly for the ions' polarisation beyond it. It lowers the electron's energy by 0.19 eV and deepens its level by 0.36 eV, but those parts depend on the supercell, and only the totals belong to the crystal. The correction uses a high-frequency permittivity of 5.0 to 9.3 by axis, and a static permittivity of 10 to 69 by axis."]}, "run_times": {"this_property": ["Our DFT code, r²SCAN single point (12 atoms, 48 k-points): 5 s on 4 vCPUs (AMD EPYC).", "Our DFT code, r²SCAN DFPT Γ-point phonons, permittivity and Born charges with their ground state (12 atoms, 120 k-points, 675-point k-mesh for the density and further k-points of its own for the field's response): 2.2 min on 16 vCPUs (AMD EPYC).", "pydefect, finite-size charge corrections, 4 runs: 4 to 9 s each on 4 vCPUs (AMD EPYC), summing to 23 s."]}}